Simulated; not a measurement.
{"formula": "Cs2CrCl6", "space_group": "P6_3mc", "property": "effective masses", "method": {"name": "r²SCAN+U+rVV10 without spin–orbit coupling or phonons, as the bare bands' conductivity masses, averaged over each edge's carriers at 300 K", "program": "The DFT code and BoltzTraP2 26.3.1"}, "notes": ["A carrier's mass is the harmonic mean over directions.", "The distance to the next band is the least at one k-point, among the states within 0.1 eV of the edge.", "A density-of-states mass is that of one band with both spins which would hold as many carriers.", "The moments are held in their order, which a real crystal may have lost at 300 K. Another order, even of nearly the same energy, can halve or double a heavy mass.", "These masses can depend strongly on the U, and with the same U two codes differed by a quarter in one of our tests. Real carriers in such a crystal may hop as small polarons, which are left out.", "The remaining notes are on the crystal's structure and ground state.", "In our tests on five chlorides and bromides, the gap in r²SCAN with a U was up to 1.5 eV too narrow.", "r²SCAN+U+rVV10 can choose the wrong magnetic order, or give one to a crystal that really has none."], "caution": "Some of these results are doubtful; see the notes after them.", "values": {"electron_mass_mₑ": 10, "electron_masses_by_direction_mₑ": {"in the ab plane": 9.7, "along c": 11}, "electron_density_of_states_mass_mₑ": 4.2, "effective_density_of_conduction_states_at_300_K_per_cm3": 2.2e+20, "conduction_bottom_at": "Γ", "distance_to_the_next_conduction_band_of_its_spin_eV": 0.0, "distance_to_the_conduction_bottom_of_the_other_spin_eV": 1.94, "hole_mass_mₑ": 4.9, "hole_masses_by_direction_mₑ": {"in the ab plane": 5.2, "along c": 4.5}, "hole_density_of_states_mass_mₑ": 6.1, "effective_density_of_valence_states_at_300_K_per_cm3": 3.8e+20, "valence_top_at": "Γ", "distance_to_the_next_valence_band_of_its_spin_eV": 0.0, "distance_to_the_valence_top_of_the_other_spin_eV": 0.0}, "structure": {"cell": {"a": 7.117, "c": 11.541}, "sites": [["Cs", "2a", 0, 0, 0], ["Cs", "2b", "1/3", "2/3", 0.2417], ["Cr", "2b", "1/3", "2/3", 0.8646], ["Cl", "6c", 0.1794, 0.8206, 0.752], ["Cl", "6c", 0.4857, 0.5143, 0.9807]], "relaxed_in": "r²SCAN+U+rVV10 (U = 1 eV on Cr)", "starting_structure": "a calculated one from the Alexandria database"}, "ground_state": {"method": "r²SCAN+U+rVV10", "program": "dft", "energy_above_hull_meV_per_atom": 64, "magnetic_order": "ferromagnetic"}, "notes_on_the_results": {"notes": ["HSE06 leaves no gap, so the real crystal may be a semimetal without these band edges.", "The remaining notes are on the crystal's structure and ground state.", "Another structure of this formula, one built by analogy with a form of Cs₂MnCl₆, in space group Fm-3m, lies 8 meV per atom below the crystal."], "on_the_method": {"known_error": "We have no test on magnets or on bands as narrow as its electrons' and holes', whose masses depend strongly on the functional and the U, and whose real carriers often hop as small polarons."}}, "run_times": {"this_property": ["r²SCAN+U+rVV10 single point with band energies, 5 runs (18 atoms, 108 k-points, spin-polarised): from 20 s (bands at 21 k-points) to 3.1 min (bands at 320 k-points) on 16 vCPUs, summing to 8.2 min.", "BoltzTraP2, band interpolation and Boltzmann transport (18 atoms, 28 bands, 141 irreducible k-points): 10 s on 4 vCPUs (AMD EPYC).", "Together these used 2.2 vCPU-hours."]}}